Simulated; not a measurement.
{"formula": "V2MoIn", "space_group": "P4/mmm", "property": "optical response and colour of a metal", "method": {"name": "r²SCAN", "program": "dft", "known_error": "In our tests on 21 metals, its reflectance near 633 nm missed the measured one by 4 percentage points in the median, but by 19 to 28 in copper, TiN and AuAl₂, and in an earlier test by 38 in VN."}, "notes": ["The spectrum is that of independent particles, without local fields or spin–orbit coupling. The free electrons' damping isn't calculated, but taken as 0.1 eV. The transitions between bands are smeared by 0.1 eV, and their lifetimes, which would smooth peaks and dips, are left out.", "A reflectance is a flat surface's at normal incidence, and the colour is that of its mirror reflection in daylight. They and ε are means over polarisations. The film is free-standing and has that mean ε, and the sunlight is AM1.5G. The sphere is far smaller than the wavelength, and a value for a range is a mean over photon energy.", "These are the figures of the magnetic order that is given, and can change much with that order. The plasma energy and colour can be far off if the moments are false.", "The lowest plasmon is taken as the first energy at which ε₁ rises through zero with an ε₂ under 2, or under 5 if that zero is sharp. The strongest peak of energy loss can lie far higher. Over 8 eV ε₁ often grazes zero, so the plasmon can be many eV wide, and another zero could have counted. Its energy hasn't been tested against measurement.", "The remaining notes are on the crystal's structure and ground state.", "r²SCAN can give a metal moments that are too large, or that the real one lacks, and can choose the wrong order."], "values": {"unscreened_plasma_energy_of_free_electrons_eV": 1.95, "least_unscreened_plasma_energy_over_polarisations_eV": 1.34, "polarisation_of_plasmon_and_onset": "across c", "lowest_plasmon_eV": 15.97, "interband_onset_eV": null, "reflectance_percent": {"450 nm": 56, "550 nm": 57, "633 nm": 56, "650 nm": 56}, "permittivity_at_633_nm": {"ε1": 16, "ε2": 31}, "interband_ε2": {"0.5 eV": 63, "0.75 eV": 34, "1 eV": 26, "1.25 eV": 26, "1.5 eV": 28, "2 eV": 31, "3 eV": 25, "5 eV": 12}, "colour_CIELAB": {"L*": 80, "a*": -1, "b*": 0, "C*": 1}, "sunlight_absorbed_by_an_opaque_piece_percent": 44, "daylight_through_a_10_nm_film_percent": 13, "width_of_hyperbolic_range_eV": 0.0, "absorption_of_a_small_sphere_in_water_um2_per_um3": {"400 to 700 nm": 7.9, "700 to 1350 nm": 3.1}, "mean_interband_ε2_from_800_to_2500_nm": 32}, "structure": {"cell": {"a": 3.226, "c": 6.145}, "sites": [["V", "2g", 0, 0, 0.2144], ["Mo", "1c", 0.5, 0.5, 0], ["In", "1d", 0.5, 0.5, 0.5]], "relaxed_in": "r²SCAN", "starting_structure": "a calculated one from the Alexandria database"}, "ground_state": {"method": "r²SCAN", "program": "dft", "energy_above_hull_meV_per_atom": 67, "magnetic_order": "antiferromagnetic"}, "notes_on_the_results": {"notes": ["The free electrons' plasma energy is 1.95 eV (2.2 across c and 1.3 along c). The plasmon is given for light polarised across c, where the crystal conducts best. That polarisation's ε₁ first rises through zero at 0.21 eV, but with an ε₂ of 112 that is too damped to count as a plasmon. The lowest zero that is sharp, or has little loss, is the plasmon at 15.97 eV.", "Up to 8 eV, the mean ε₂ of the transitions between bands has a local peak of 32 at 2.1 eV. For light polarised across c, the ε₂ of the transitions between bands is already over 1 at 0.3 eV, the lowest energy that is looked at, so no onset is given. A clear window, in which it stays under 1 just above the plasmon, is looked for only where the plasmon lies under 5 eV.", "The absorption of a small sphere of it in water has no strong, clear peak between 0.5 and 5 eV, but rises to 41 μm² per μm³ by 5 eV. The sphere's plasmon needs ε₁ near −3.5 and a small ε₂.", "From 2.76 eV to 3.60 eV, ε₁ is negative for one polarisation and positive for another. But to count as hyperbolic it has to be larger in size than ε₂ in both, and no such range is 0.05 eV wide. Within that stretch it comes nearest at 3.43 eV, where ε is −3.0 + 22i across c and 4.1 + 30i along c."]}, "run_times": {"this_property": ["r²SCAN single point with independent-particle optics (8 atoms, 1,734 k-points, 867-point k-mesh for the optics, 123 bands, k·p interpolation between the k-points, spin-polarised): 54 s on 16 vCPUs (AMD EPYC)."]}}